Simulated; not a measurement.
{"formula": "Y2RhIrZn", "space_group": "Imm2", "property": "Bader charges", "method": {"name": "r²SCAN, with Bader's analysis of the density", "program": "our DFT code", "known_error": "In our tests on over 100 crystals, our DFT code's and VASP's mean charges of an element differed by 0.01 e in the median, and by about 0.3 e at most, in perchlorates, where our DFT code's match a calculation with all the electrons."}, "notes": ["A Bader charge is not an oxidation state: in a salt it's usually smaller, and in an alloy it also counts how the atoms share the space.", "Our own script averages the atoms' charges, and gives any maximum of the density on a bond between two like atoms of a non-metal or metalloid to those atoms.", "Electrons between the atoms, as in an electride, count as an atom's unless the density has a maximum there.", "The values leave out spin–orbit coupling."], "values": {"mean_charges_e": {"Y": 1.66, "Rh": -1.42, "Ir": -1.86, "Zn": -0.04}, "mean_basin_volumes_Å3": {"Y": 15.4, "Rh": 24.5, "Ir": 27.5, "Zn": 16.4}}, "structure": {"cell": {"a": 4.108, "b": 8.245, "c": 5.858}, "sites": [["Y", "4d", 0, 0.2978, 0], ["Rh", "2a", 0, 0, 0.2608], ["Ir", "2a", 0, 0, 0.7306], ["Zn", "2b", 0, 0.5, 0.4961]], "relaxed_in": "r²SCAN", "starting_structure": "a calculated one from the Open Quantum Materials Database"}, "ground_state": {"method": "r²SCAN", "program": "our DFT code", "energy_above_hull_meV_per_atom": 0, "magnetic_order": "none"}, "run_times": {"this_property": ["Our DFT code, r²SCAN single point with Bader charges (5 atoms, 864 k-points): 32 s on 4 vCPUs (AMD EPYC)."]}}